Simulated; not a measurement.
{"formula": "ZrTi2Sb", "space_group": "Cmcm", "property": "altermagnetism and spin splitting", "method": {"name": "r²SCAN", "program": "dft", "known_error": "Its classing of a given order agreed with a second analysis for all 137 antiferromagnets in our tests, so it is as sure as the calculated order and structure."}, "notes": ["In the calculated order, spins are parallel out to 2.80 Å, and opposed in all of the Ti2–Ti2 pairs at 2.94 Å and in all of the Ti1–Ti2 pairs at 2.94 Å. An element's sites are numbered as they come in the structure. The real crystal's pattern can be another.", "The values leave out spin–orbit coupling.", "The remaining notes are on the crystal's structure and ground state.", "r²SCAN can give a metal moments that are too large, or that the real one lacks, and can choose the wrong order."], "values": {"is_altermagnet": false, "largest_spin_moment_within_a_sphere_μB": 0.71}, "structure": {"cell": {"a": 3.961, "b": 20.368, "c": 3.966}, "sites": [["Zr", "4c", 0, 0.1987, 0.25], ["Ti", "4c", 0, 0.5535, 0.25], ["Ti", "4c", 0, 0.9469, 0.25], ["Sb", "4c", 0, 0.344, 0.25]], "relaxed_in": "r²SCAN", "starting_structure": "a calculated one from the Alexandria database"}, "ground_state": {"method": "r²SCAN", "program": "dft", "energy_above_hull_meV_per_atom": 0, "magnetic_order": "antiferromagnetic"}, "notes_on_the_results": {"notes": ["It isn't an altermagnet, since an inversion takes one spin's atoms to the other's, which makes the two spins' bands the same at every k-point. None of the orders that were searched is one."]}}